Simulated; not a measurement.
{"step": "CN* → C* + N*", "face": "D0₂₃-ZrAl₃(110)", "about": "Part of a network of reactions for the thermal atomic layer deposition of ZrAl3 on itself. The slab was cut from the crystal at rev-vdW-DF2's lattice (a = 4.007, c = 17.296 Å), and is 8.6 Å thick, with its lowest 57% of atoms held and Al outermost. In rev-vdW-DF2 it had the lowest surface energy of 26 endings of 5 low-index faces that aren't polar, each in its smallest cell, at chemical potentials midway between those of the film's equilibria with its two neighbouring solids. In rev-vdW-DF2's tests of this slab with Cl, CO and an adatom, a finer k-mesh than the energies' moved an energy of adsorption by up to 0.03 eV (1.9%), a wider cell (where the site was the same) by 0.01 eV (0.7%), and more held layers by 0.05 eV (3.6%), where the percentages are of those energies' mean size. The film is taken to be this form of the crystal, though it may grow in another, or be amorphous.", "method": "Plane-wave PAW DFT in our DFT code. rev-vdW-DF2 made the structures and vibrations, from starts that learned potentials proposed, and r²SCAN+rVV10, optB88-vdW and RPBE are single points on those structures. optB88-vdW is close kin to rev-vdW-DF2, so their agreement shows little, and RPBE has no dispersion, so it binds large fragments too weakly. A star marks what is adsorbed. Each fragment is alone in its cell on a clean face, where a film that grows is crowded and rough. Energies are electronic, with no zero-point energy unless they say so. The slab is Al66Zr18, with its lowest 48 atoms held, in a cell of 1.47 nm² by 22.5 Å, with a dipole correction. Its k-mesh is 2×2 shifted for structures and 3×3 shifted for energies, which are extrapolated from a Gaussian smearing of 0.2 eV. Each energy had a search for lower electronic states. rev-vdW-DF2's also tested for a magnet, and the other methods have spin only where it found one. Wavenumbers are with the slab held still, so by the reduced mass the stretch of a bond to one of its atoms is too low, by up to about half where that atom is much the lighter. Reactants and products are each at their lowest found, and apart, from runs that aren't among those timed here. Atoms count as bonded within 1.22 times the sum of their covalent radii plus 0.1 Å, and hollows of different stacking aren't told apart.", "search": "The learned potential PET-MAD began 18 scans and 40 guesses with the bonds half made, and refined the lowest, which it also tried at 24 other places. Another learned potential climbed from 32 copies of the lowest tops. DFT tried 3 of the lowest paths, and a lower one may exist. Moves between sites and conformers are taken to be faster than the step. One calculator jumped between all these structures, which is the likely cause of any warning on its trajectory's energy.", "known_errors": ["Against 15 barriers of small molecules on Ru, Rh, Ir and NiAl, derived from measurements (three are those of functionals that match molecular beams, one of them RPBE), the mean absolute error was 0.41 eV (46% of the mean size) in rev-vdW-DF2, 0.50 (55%) in r²SCAN+rVV10, 0.35 (39%) in optB88-vdW and 0.16 (18%) in RPBE. On average rev-vdW-DF2 put the 7 from the gas 0.56 eV (77%) too low, the 5 splittings on the surface 0.29 eV (31%) too low and the 3 recombinations 0.28 eV (22%) too high. In rev-vdW-DF2, 29 differences between them of over 0.2 eV (0.87 on average) were 58% off, and 86% had the right sign. So rev-vdW-DF2 missed our pass mark (0.2 eV and 25%, with differences under 50% off and 85% right in sign). RPBE met it. Trends between faces are barely tested. No measured case had a halogen, a precursor or a large ligand, or was on Mo or a silicide.", "A random 162 steps were searched again on PET-MAD alone, about three times as hard and from another seed. In rev-vdW-DF2 its top was over 0.1 eV lower (about 14% of a typical barrier) in 24, and that much higher in 11. Only 10 of the lower ones were converged saddles that lead to the products, and those were at most 0.5 eV lower.", "As a test of the program alone, VASP made r²SCAN+rVV10 single points on the same structures for 1099 steps of smaller fragments without spin. Its barriers differed from our DFT code's by a mean 0.004 eV (0.6% of their mean size), and by at most 0.03."], "outcome": "The top is a saddle that was converged on DFT's forces, with a negative curvature along its mode. DFT relaxations from its two sides gave the structures before and after it. Those could stop at 0.05 eV/Å, so either may be a shelf and no true minimum.", "top_above_the_reactants_eV": {"rev-vdW-DF2": 1.18, "r²SCAN+rVV10": 1.32, "optB88-vdW": 1.17, "RPBE": 1.69, "range": "0.52 eV, 39% of their mean size (0.15 eV without RPBE)"}, "reaction_energy_eV": {"rev-vdW-DF2": -0.53, "r²SCAN+rVV10": -0.56, "optB88-vdW": -0.64, "RPBE": -0.07, "range": "0.57 eV, 127% of their mean size (0.11 eV without RPBE)", "signs": "agree"}, "rates": {"about": "By transition-state theory, at kT/h over the highest in free energy of the top and the two sides, with no tunnelling, diffusion or count of equivalent paths. Where two fragments meet, a constant is per site, and is to be multiplied by both coverages. The adsorbate's atoms vibrate harmonically on a rigid slab, with imaginary modes and those under 50 cm⁻¹ raised to that, which understates the entropy of what is loosely bound.", "°C": [200, 300, 400], "forward": {"rev-vdW-DF2_zero_point_change_to_the_top_eV": -0.05, "rev-vdW-DF2_prefactor_over_the_top_at_300_°C_per_s": "1.5e+12", "log10_rate_constant_per_s": {"rev-vdW-DF2": [0.2, 2.3, 3.8], "r²SCAN+rVV10": [-1.3, 1.1, 2.7], "optB88-vdW": [0.3, 2.4, 3.8], "RPBE": [-5.3, -2.2, -0.1], "range": [5.6, 4.6, 3.9], "range_without_RPBE": [1.6, 1.3, 1.1]}}, "backward": {"rev-vdW-DF2_zero_point_change_to_the_top_eV": -0.03, "rev-vdW-DF2_prefactor_over_the_top_at_300_°C_per_s": "4.0e+12", "log10_rate_constant_per_s": {"rev-vdW-DF2": [-5.3, -2.2, 0.1], "r²SCAN+rVV10": [-7.2, -3.7, -1.3], "optB88-vdW": [-6.4, -3.0, -0.7], "RPBE": [-5.9, -2.6, -0.4], "range": [1.9, 1.5, 1.4], "range_without_RPBE": [1.9, 1.5, 1.4]}}}, "in_rev-vdW-DF2": {"apart": {"CN*": "C to 2 Al; N to 1 Al", "C*": "C to 2 Al and 2 Zr", "N*": "N to 2 Al and 2 Zr"}, "along_the_path": {"before": {"eV_against_the_top_on_the_structures_mesh": -0.28, "parting_C1–N2_Å": 1.5, "bonded": "C to 5 Al and 1 Zr; N to 2 Al and 1 Zr"}, "top": {"eV_against_the_top_on_the_structures_mesh": 0.0, "parting_C1–N2_Å": 1.98, "bonded": "C to 5 Al and 1 Zr; N to 2 Al and 1 Zr"}, "after": {"eV_against_the_top_on_the_structures_mesh": -0.66, "parting_C1–N2_Å": 3.1, "bonded": "C to 3 Al and 1 Zr; N to 2 Al and 1 Zr"}}, "at_the_top": {"bonds_to_the_slab_Å": {"C1–Al(s)": [2.02, 2.12, 2.12, 2.19, 2.19], "C1–Zr(s)": [2.39], "N2–Al(s)": [1.84, 1.84], "N2–Zr(s)": [2.24]}, "bader_charge_e": -4.15, "bader_charges_e": {"C1": -2.44, "N2": -1.71}, "work_function_eV": {"clean": 4.21, "with_it": 4.2}, "d_band_centre_of_the_bonded_atoms_when_clean_eV": 1.24, "largest_move_of_a_slab_atom_Å": 0.34, "wavenumbers_cm-1": "237i 329 356 412 544 705", "structure_Å": "C1 0.00 0.00 -1.48; N2 0.64 -0.63 0.28; Al(s) 1.25 0.89 -2.95; Al(s) -0.86 -1.27 -2.95; Zr(s) 1.70 -1.67 -1.40; Al(s) -1.43 1.41 -1.24; Al(s) -0.98 -1.40 -0.11; Al(s) 1.39 1.01 -0.11"}}, "run_times": ["a search for a fragment's poses with the learned potential PET-MAD (86 atoms): 263 s on 16 vCPUs (Intel Xeon).", "a search for a step's saddles with the learned potential PET-MAD (86 atoms): 1,021 s on 16 vCPUs (AMD EPYC).", "rev-vdW-DF2 search for a saddle and its ends in our DFT code, with the learned potential PET-MAD choosing the steps, 2 runs (86 atoms): 330 to 468 s each on 16 vCPUs (AMD EPYC, Intel Xeon).", "rev-vdW-DF2 relaxation of a slab in our DFT code (84 atoms): 34 s on 16 vCPUs (Intel Xeon).", "rev-vdW-DF2 single point on a slab in our DFT code, with a search for lower electronic states, 3 runs (84 to 86 atoms): 20 to 526 s each on 16 vCPUs (AMD EPYC, Intel Xeon).", "r²SCAN+rVV10 single point on a slab in our DFT code, with a search for lower electronic states, 2 runs (84 to 86 atoms): 74 to 309 s each on 16 vCPUs (AMD EPYC, Intel Xeon).", "optB88-vdW single point on a slab in our DFT code, with a search for lower electronic states, 2 runs (84 to 86 atoms): 68 to 95 s each on 16 vCPUs (Intel Xeon).", "RPBE single point on a slab in our DFT code, with a search for lower electronic states, 2 runs (84 to 86 atoms): 25 to 36 s each on 16 vCPUs (AMD EPYC, Intel Xeon).", "searches for saddles and their ends with a learned potential, and not DFT (86 atoms): 8 s on one shared H100.", "rev-vdW-DF2 force constants of an adsorbate by finite differences in our DFT code (86 atoms): 186 s on 16 vCPUs (AMD EPYC)."]}